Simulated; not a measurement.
{"material": "AlN with Zn on 25% of the cation sites and Zr on 25% of the cation sites, stress-free", "series": ["AlN with 12 X on cation sites and 12 Zr on cation sites, in a cell of 48 formula units, stress-free: the element X changes", "AlN with 12 Zn on cation sites and 12 X on cation sites, in a cell of 48 formula units, stress-free: the element X changes", "AlN with n Zn on cation sites and n Zr on cation sites, in a cell of 48 formula units, stress-free: the number n changes"], "method": "Plane-wave PAW DFT in our DFT code, with static nuclei, in a neutral periodic cell of 48 formula units, Al24Zn12Zr12N48. Structures were searched with the learned potential PET-MAD, which also proposed the steps, and relaxed on r²SCAN+rVV10's forces at the k-point (¼, ¼, ¼). Values in r²SCAN, PBEsol and LDA are each relaxed again in that functional, on its own lattice, and HSE06's are single points on the r²SCAN+rVV10 structures. Energies, gaps and charges are taken on four k-points that include Γ, after a search for lower electronic states, which also tries spin in the main method, and in the others if the gap is narrow. A gap is between the last filled and the first empty level there, a defect's included. The smooth cutoff is centred at 570 eV, or 510 eV in HSE06. The cell's size and c/a are free, and it keeps its hexagonal or cubic shape. The cations are in one fixed quasi-random arrangement. Coordinations are Hoppe's effective ones, with their weighted bond lengths. The layered structure is the wurtzite's own cell, relaxed with each column's mean buckling held at zero, so it needn't be a minimum. Rock salt and zinc blende have a quasi-random arrangement of their own. Two cells' levels are lined up by the mean electrostatic potential at their N atoms. There is no vibrational, surface or interface energy.", "known_errors": ["The checks against measurements give mean differences, for r²SCAN+rVV10 unless another method is named. Our marks were set beforehand. A value's is in brackets, and changes between compositions or stresses have to be within 50% of their size, with 80% going the right way.", "The lattice constant a, against AlScN and GaScN films: 0.8% off on 13 values (mark 1%); the changes are 31% off; 9 of 9 go the right way. This met our marks.", "The ratio c/a, against AlScN, AlBN, GaScN and ZnMgO films: 0.9% off on 20 values (mark 1.5%); the changes are 33% off; 12 of 12 go the right way. This met our marks.", "The HSE06 gap, against AlScN, AlBN, AlYN and ZnMgO films: 12% off on 13 values (mark 10%); the changes are 39% off; 7 of 8 go the right way. This missed our marks.", "The dopant's share past which rock salt is lower than wurtzite, against where it first appears in films: 33% off on 4 values (mark 25%). This missed our marks. It's 49% against 35 to 40% in AlScN, 37% against 58% in ZnMgO, and 19% against 30% in AlCrN.", "Other dopants weren't checked, nor the effects of vacancies or strain.", "VASP's r²SCAN+rVV10 differs by 1% on 7 energies (of 339 meV per formula unit on average).", "In undoped crystals, on 33 energies (of 350 meV per formula unit on average), the differences from the RPA are 3% for r²SCAN+rVV10, 5% for r²SCAN, 9% for PBEsol, 6% for LDA and 4% for HSE06.", "A doped cell's stress-free phases are searched twice, the second time harder. So a lower form may remain.", "Another quasi-random arrangement of the dopants changed 36 energies between phases by 5% on average, and 27 meV per formula unit at most."], "energy_over_the_wurtzite_phase_meV_per_formula_unit": {"layered hexagonal (held flat)": {"r²SCAN+rVV10": 123.6, "r²SCAN": 132.1, "PBEsol": 94.1, "LDA": 94.1, "HSE06": 117.5, "methods_agree_on_the_sign": "yes"}, "rock salt": {"r²SCAN+rVV10": 212.8, "r²SCAN": 258.3, "PBEsol": 151.6, "LDA": 143.7, "HSE06": 219.7, "methods_agree_on_the_sign": "yes"}, "zinc blende": {"r²SCAN+rVV10": 61.9, "r²SCAN": 60.9, "PBEsol": 56.7, "LDA": 59.3, "HSE06": 69.4, "methods_agree_on_the_sign": "yes"}}, "lowest_of_these": {"r²SCAN+rVV10": "wurtzite", "r²SCAN": "wurtzite", "PBEsol": "wurtzite", "LDA": "wurtzite", "HSE06": "wurtzite"}, "changes": {"from": "AlN, stress-free", "the layered hexagonal (held flat) phase's energy over the wurtzite phase's, in meV per formula unit": {"r²SCAN+rVV10": -93.8, "r²SCAN": -95.3, "PBEsol": -90.6, "LDA": -87.1, "HSE06": -98.4, "methods_agree_on_the_sign": "yes"}, "the rock salt phase's energy over the wurtzite phase's, in meV per formula unit": {"r²SCAN+rVV10": -88.1, "r²SCAN": -83.9, "PBEsol": -57.1, "LDA": -50.3, "HSE06": -70.7, "methods_agree_on_the_sign": "yes"}, "the zinc blende phase's energy over the wurtzite phase's, in meV per formula unit": {"r²SCAN+rVV10": 14.0, "r²SCAN": 12.6, "PBEsol": 12.2, "LDA": 14.2, "HSE06": 17.1, "methods_agree_on_the_sign": "yes"}, "the wurtzite phase's gap, in eV": {"r²SCAN+rVV10": -2.91, "r²SCAN": -2.89, "PBEsol": -2.44, "LDA": -2.79, "HSE06": -2.88, "methods_agree_on_the_sign": "yes"}, "the wurtzite phase's last filled and first empty levels, in eV": {"HSE06": [1.42, -1.46]}}, "phases": {"wurtzite": {"search": "PET-MAD relaxed 51 starts, of which 51 kept this phase, and r²SCAN+rVV10 refined 2.", "r²SCAN+rVV10": {"a_A": 3.287, "c_A": 5.063, "c_over_a": 1.54, "mean_u": 0.3939, "least_and_most_buckling_of_a_column_A": [0.3, 0.67], "volume_per_cation_site_A3": 23.7, "by_element": {"Al": {"coordination": 3.9, "bond_A": 1.901, "bader_charge_e": 2.49}, "Zn": {"coordination": 3.8, "bond_A": 2.038, "bader_charge_e": 1.09}, "Zr": {"coordination": 4.0, "bond_A": 2.074, "bader_charge_e": 2.3}, "N": {"coordination": 3.8, "bond_A": 1.966, "bader_charge_e": -2.09}}}, "r²SCAN": {"a_A": 3.292, "c_A": 5.08}, "PBEsol": {"a_A": 3.291, "c_A": 5.044}, "LDA": {"a_A": 3.265, "c_A": 4.993}, "gap_eV": {"r²SCAN+rVV10": 1.98, "r²SCAN": 2.01, "PBEsol": 1.67, "LDA": 1.63, "HSE06": 2.75}}, "layered hexagonal (held flat)": {"r²SCAN+rVV10": {"a_A": 3.452, "c_A": 4.424, "c_over_a": 1.282, "mean_u": 0.5, "least_and_most_buckling_of_a_column_A": [0.0, 0.0], "volume_per_cation_site_A3": 22.82, "by_element": {"Al": {"coordination": 4.3, "bond_A": 1.958, "bader_charge_e": 2.51}, "Zn": {"coordination": 4.1, "bond_A": 2.079, "bader_charge_e": 1.12}, "Zr": {"coordination": 4.6, "bond_A": 2.107, "bader_charge_e": 2.31}, "N": {"coordination": 4.2, "bond_A": 2.018, "bader_charge_e": -2.11}}}, "r²SCAN": {"a_A": 3.458, "c_A": 4.434}, "PBEsol": {"a_A": 3.455, "c_A": 4.409}, "LDA": {"a_A": 3.427, "c_A": 4.371}, "gap_eV": {"r²SCAN+rVV10": 1.11, "r²SCAN": 1.17, "PBEsol": 0.8, "LDA": 0.71, "HSE06": 1.85}, "last_filled_and_first_empty_levels'_shifts_from_the_wurtzite_phase_eV": {"HSE06": [0.55, -0.36]}}, "rock salt": {"search": "PET-MAD relaxed 51 starts, of which 51 kept this phase, and r²SCAN+rVV10 refined 2.", "r²SCAN+rVV10": {"a_A": 4.293, "volume_per_cation_site_A3": 19.78, "by_element": {"Al": {"coordination": 5.6, "bond_A": 2.06, "bader_charge_e": 2.52}, "Zr": {"coordination": 5.8, "bond_A": 2.176, "bader_charge_e": 2.36}, "Zn": {"coordination": 5.5, "bond_A": 2.188, "bader_charge_e": 1.16}, "N": {"coordination": 5.5, "bond_A": 2.115, "bader_charge_e": -2.14}}}, "r²SCAN": {"a_A": 4.302}, "PBEsol": {"a_A": 4.289}, "LDA": {"a_A": 4.254}, "gap_eV": {"r²SCAN+rVV10": 1.66, "r²SCAN": 1.7, "PBEsol": 1.28, "LDA": 1.23, "HSE06": 2.41}, "last_filled_and_first_empty_levels'_shifts_from_the_wurtzite_phase_eV": {"HSE06": [-0.02, -0.36]}}, "zinc blende": {"search": "PET-MAD relaxed 51 starts, of which 51 kept this phase, and r²SCAN+rVV10 refined 2.", "r²SCAN+rVV10": {"a_A": 4.57, "volume_per_cation_site_A3": 23.86, "by_element": {"Al": {"coordination": 3.9, "bond_A": 1.903, "bader_charge_e": 2.48}, "Zr": {"coordination": 4.0, "bond_A": 2.062, "bader_charge_e": 2.26}, "Zn": {"coordination": 3.9, "bond_A": 2.045, "bader_charge_e": 1.06}, "N": {"coordination": 3.8, "bond_A": 1.966, "bader_charge_e": -2.07}}}, "r²SCAN": {"a_A": 4.579}, "PBEsol": {"a_A": 4.569}, "LDA": {"a_A": 4.531}, "gap_eV": {"r²SCAN+rVV10": 1.7, "r²SCAN": 1.74, "PBEsol": 1.39, "LDA": 1.36, "HSE06": 2.35}, "last_filled_and_first_empty_levels'_shifts_from_the_wurtzite_phase_eV": {"HSE06": [-0.11, -0.52]}}}, "r²SCAN+rVV10_structure_of_the_wurtzite_phase": {"cell_A": [[9.862, 0.0, 0.0], [0.0, 11.388, 0.0], [0.0, 0.0, 10.127]], "fractional_positions": {"Al": "0.9960 0.0128 0.0095; 0.1626 0.2425 0.0006; 0.9975 0.0109 0.5021; 0.1586 0.2478 0.5045; 0.0026 0.1729 0.7513; 0.1688 0.4070 0.7465; 0.9985 0.6676 0.2595; 0.9948 0.4942 0.5157; 0.9923 0.6573 0.7462; 0.3290 0.1706 0.2542; 0.5042 0.4048 0.2525; 0.5026 0.2462 0.5140; 0.5012 0.9245 0.2550; 0.4997 0.9371 0.7539; 0.8368 0.2439 0.9895; 0.6720 0.0022 0.5012; 0.8370 0.2453 0.5125; 0.6718 0.1676 0.7491; 0.8280 0.4104 0.7490; 0.6650 0.4922 0.9954; 0.8420 0.9172 0.2609; 0.6722 0.4918 0.5119; 0.8341 0.7456 0.5000; 0.6813 0.6551 0.7597", "Zn": "0.0111 0.1613 0.2552; 0.1646 0.4020 0.2523; 0.1648 0.9343 0.2497; 0.1714 0.9381 0.7543; 0.3312 0.0083 0.0121; 0.3279 0.0165 0.4957; 0.3264 0.1605 0.7417; 0.4997 0.4180 0.7467; 0.3297 0.4865 0.0066; 0.3245 0.6554 0.7593; 0.6761 0.9981 0.0029; 0.8342 0.7581 0.0072", "Zr": "0.0014 0.4944 0.9865; 0.1484 0.7672 0.9817; 0.1605 0.7620 0.5113; 0.4932 0.2490 0.9714; 0.5050 0.7592 0.9668; 0.3277 0.6674 0.2197; 0.3311 0.4871 0.4831; 0.5051 0.7565 0.5197; 0.6680 0.1588 0.2425; 0.8411 0.4099 0.2544; 0.6701 0.6671 0.2388; 0.8383 0.9164 0.7456", "N": "0.9853 0.9986 0.1922; 0.1736 0.2425 0.1845; 0.9943 0.1702 0.4540; 0.1444 0.4112 0.4538; 0.9964 0.0172 0.6881; 0.1547 0.2533 0.6884; 0.9978 0.1708 0.9400; 0.1689 0.4018 0.9342; 0.9995 0.5126 0.1921; 0.1463 0.7484 0.1945; 0.9901 0.6563 0.4492; 0.1499 0.9270 0.4508; 0.9966 0.4933 0.7057; 0.1515 0.7458 0.7152; 0.9854 0.6634 0.9295; 0.1538 0.9389 0.9524; 0.3487 0.0097 0.2137; 0.4936 0.2503 0.1892; 0.3331 0.1931 0.4422; 0.5240 0.4052 0.4423; 0.3435 0.9901 0.6850; 0.5130 0.2450 0.6999; 0.3167 0.1701 0.9410; 0.5040 0.4269 0.9477; 0.3452 0.4902 0.2275; 0.5048 0.7664 0.1866; 0.3356 0.6735 0.4394; 0.5209 0.9167 0.4412; 0.3212 0.4945 0.6852; 0.5191 0.7525 0.7286; 0.3252 0.6665 0.9803; 0.5024 0.9321 0.9361; 0.6735 0.9835 0.2072; 0.8363 0.2481 0.1776; 0.6721 0.1660 0.4510; 0.8344 0.4116 0.4604; 0.6622 0.0077 0.6881; 0.8333 0.2502 0.6982; 0.6806 0.1658 0.9388; 0.8210 0.4063 0.9408; 0.6617 0.4883 0.1879; 0.8447 0.7546 0.2128; 0.6732 0.6567 0.4477; 0.8358 0.9135 0.4566; 0.6787 0.5025 0.6944; 0.8336 0.7346 0.6865; 0.6785 0.6523 0.9510; 0.8487 0.9214 0.9434"}}, "run_times": ["one phase's search with PET-MAD, and its r²SCAN+rVV10 relaxations in our DFT code, 6 runs (96 atoms): 99 to 429 s each on 8 vCPUs (AMD EPYC, Intel Xeon).", "one route's r²SCAN+rVV10 relaxations and elastic bands in our DFT code, with starts and steps from PET-MAD (96 atoms): 1,380 s on 8 vCPUs (Intel Xeon).", "r²SCAN+rVV10 single points in our DFT code, with a search for lower electronic states and Bader charges (96 atoms): 514 s on 16 vCPUs (Intel Xeon 6975P-C).", "the phases, bands and saddle relaxed again in r²SCAN, in our DFT code, with steps from PET-MAD (96 atoms): 1,213 s on 8 vCPUs (Intel Xeon).", "r²SCAN single points in our DFT code, with a search for lower electronic states (96 atoms): 397 s on 16 vCPUs (Intel Xeon).", "the phases, bands and saddle relaxed again in PBEsol, in our DFT code, with steps from PET-MAD (96 atoms): 502 s on 8 vCPUs (AMD EPYC).", "PBEsol single points in our DFT code, with a search for lower electronic states (96 atoms): 41 s on 16 vCPUs (AMD EPYC).", "the phases, bands and saddle relaxed again in LDA, in our DFT code, with steps from PET-MAD (96 atoms): 473 s on 8 vCPUs (AMD EPYC).", "LDA single points in our DFT code, with a search for lower electronic states (96 atoms): 77 s on 16 vCPUs (AMD EPYC 9755).", "HSE06 single points in our DFT code, with a search for lower electronic states (96 atoms): 3,339 s on 16 vCPUs (Intel Xeon)."]}